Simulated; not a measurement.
{"formula": "NaZn4P3", "space_group": "R-3m", "property": "spin–orbit splittings at the band edges", "method": {"name": "r²SCAN with spin–orbit coupling", "program": "dft", "known_error": "In our tests on 11 semiconductors with no atom heavier than tellurium, r²SCAN's split-off energies were typically 5% under the measured ones (in Carrier and Wei, arXiv:cond-mat/0403409), while its gaps are usually too narrow, and its spin splittings have had only one test against measurement (Sakano et al., arXiv:1205.3005)."}, "notes": ["The bands, and so the gap, were made self-consistent with spin–orbit coupling, with no atom moved.", "The crystal has an inversion, which with time reversal keeps every level twofold, so no band's spins are split.", "Coordinates of k are in the reciprocal axes of the conventional cell."], "caution": "The crystal's structure or ground state is in some doubt; see the notes after the results.", "structure": {"cell": {"a": 3.993, "c": 32.055}, "sites": [["Na", "3a", 0, 0, 0], ["Zn", "6c", 0, 0, 0.1986], ["Zn", "6c", 0, 0, 0.4062], ["P", "3b", 0, 0, 0.5], ["P", "6c", 0, 0, 0.2722]], "relaxed_in": "r²SCAN", "starting_structure": "a calculated one, made by putting other elements into a structure from the Materials Project or the Crystallography Open Database and relaxing it with the learned potential PET-OMat"}, "values": {"r²SCAN_gap_without_the_coupling_eV": 0.69, "r²SCAN_gap_with_the_coupling_eV": 0.68, "valence_top_at": "Γ", "conduction_bottom_at": "near k = (0.41, 0, 0.94)", "valence_spin_splitting_meV": 0, "valence_spin_splitting_coefficient_α_eV_Å": 0, "conduction_spin_splitting_meV": 0, "conduction_spin_splitting_coefficient_α_eV_Å": 0}, "ground_state": {"method": "r²SCAN", "program": "dft", "energy_above_hull_meV_per_atom": 0, "magnetic_order": "none"}, "notes_on_the_results": {"notes": ["Without the coupling, neither edge is a threefold level that lies clear of the other bands, so no split-off energy is given.", "The remaining notes are on the crystal's structure and ground state.", "Learned potentials relaxed some other structures of this formula and put them higher, and DFT didn't calculate them, so one may still be lower.", "At its size, the gap in r²SCAN is typically 20 to 40% too narrow, by our tests, and can be under half the real one."]}, "run_times": {"this_property": ["r²SCAN+SOC single point with band energies (8 atoms, 98 k-points, with a search for the band edges over many further k-points): 4 s on 16 vCPUs (AMD EPYC)."]}}